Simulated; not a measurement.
{"formula": "Ta4NiPt", "space_group": "P4/mcc", "property": "orbital make-up of the electronic states", "method": {"name": "r²SCAN, with Löwdin's projections of the states", "program": "our DFT code", "known_error": "In our tests on 61 crystals, our DFT code and VASP agreed within 0.05 eV on a centre and 1 point on a share nine times in ten, but another choice of orbitals often changes a share by 10 to 60% of itself, and typically moves a centre by 0.1 eV, or by 0.3 for an early metal's d and 0.7 for a metal's p."}, "notes": ["Our DFT code projects the states on free atoms' orbitals, made orthogonal by Löwdin's method, and our own script averages over energy, so counts and shares are approximate.", "A shell's centre is the mean energy of the middle 80% of its filled states, over all its element's atoms, and its marks are the means around their 10% and 90% points. Its count includes its share of the bonds, so a formally empty shell has one too.", "Energies are from the Fermi level, and states are counted down to −12 eV, or −17 for Ta 5d. A shell may have gaps between its marks, so its centre is a mean and needn't be a level. Weight in a distant band can pull a mark far out, and the centre too.", "Densities of states are of both spins, and are converged to about 5%, except beside narrow peaks and in dips. Those at the Fermi level are averaged over about 0.1 eV, so beside a steep edge they take in its tail.", "The rest of the states lies in shells that aren't named, such as most elements' outer s, or in no orbital, as between the atoms. Most metals' empty p shells aren't projected on, so their neighbours' counts and shares take in part of that weight.", "These states are calculated without spin–orbit coupling, which would split Pt 5d and Ta 5d."], "structure": {"cell": {"a": 6.282, "c": 5.028}, "sites": [["Ta", "8m", 0.1485, 0.3346, 0], ["Ni", "2a", 0, 0, 0.25], ["Pt", "2c", 0.5, 0.5, 0.25]], "relaxed_in": "r²SCAN", "starting_structure": "a calculated one from the Alexandria database"}, "values": {"filled_shells": {"Ta 5d": {"electrons_per_atom": 4.0, "centre_eV": -2.21, "lower_mark_eV": -5.2, "upper_mark_eV": -0.5}, "Ni 3d": {"electrons_per_atom": 8.7, "centre_eV": -2.98, "lower_mark_eV": -4.1, "upper_mark_eV": -1.5}, "Pt 5d": {"electrons_per_atom": 8.7, "centre_eV": -4.88, "lower_mark_eV": -6.7, "upper_mark_eV": -2.3}}, "states_at_the_fermi_level_per_eV_per_atom": 0.72, "mean_states_per_eV_per_atom_in_ranges_from_the_fermi_level": {"−1.5 to 0 eV": 1.03, "−0.3 to 0 eV": 0.86, "0 to 0.3 eV": 0.81, "0 to 1.5 eV": 0.73}, "shares_at_the_fermi_level_percent": {"Ta 5d": 70, "Ni 3d": 9, "Pt 5d": 5, "the rest": 16}, "states_at_the_fermi_level_per_eV_per_atom_of_its_element": {"Ta 5d": 0.76, "Ni 3d": 0.4, "Pt 5d": 0.2}}, "ground_state": {"method": "r²SCAN", "program": "our DFT code", "energy_above_hull_meV_per_atom": 58, "magnetic_order": "none"}, "notes_on_the_results": {"notes": ["Within 1.5 eV of the Fermi level the density of states, per eV and atom and averaged over about 0.1 eV, is highest (1.43) at −1.05 eV. Within 1.5 eV of the Fermi level it is lowest (0.56) at +1.00 eV."]}, "run_times": {"this_property": ["Our DFT code, r²SCAN single point with density of states (12 atoms, 252 k-points, 1,573-point k-mesh for the density of states): 33 s on 16 vCPUs (Intel Xeon)."]}}